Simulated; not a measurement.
{"formula": "Ba5P4", "space_group": "Pnma", "property": "refractive index and optical absorption", "method": {"name": "r²SCAN+rVV10 by independent particles, moved to HSE06's gap, without excitons, local fields, phonons or spin–orbit coupling", "program": "dft", "known_error": "In our tests on 54 crystals with direct gaps over 1.2 eV, it missed the refractive index measured below the gap by 3% on average, while Abbe numbers were about a quarter too high, and absorption near the edge was often only half the measured."}, "notes": ["Local fields, which are strong in a molecule or a molecular ion, would lower the index most along its bonds, and can halve the birefringence.", "The onsets share the error of HSE06's gap. In our tests on 150 semiconductors to which it gave 1 to 4 eV, HSE06 missed the measured gap by 0.3 eV on average, and was up to about 1 eV too narrow in ionic ones.", "The remaining notes are on the crystal's structure and ground state.", "The gap in r²SCAN+rVV10 is typically 20 to 30% too narrow, by our tests."], "structure": {"cell": {"a": 8.346, "b": 16.501, "c": 8.432}, "sites": [["Ba", "4c", 0.2398, 0.25, 0.0075], ["Ba", "8d", 0.0618, 0.1012, 0.6721], ["Ba", "8d", 0.0991, 0.6041, 0.844], ["P", "4c", 0.1366, 0.25, 0.4154], ["P", "4c", 0.332, 0.25, 0.6071], ["P", "8d", 0.2416, 0.0521, 0.0139]], "relaxed_in": "r²SCAN+rVV10", "starting_structure": "a measured one from the Crystallography Open Database"}, "values": {"refractive_index_at_long_wavelengths": 2.87, "electronic_permittivity": 8.23, "refractive_index_at_589_nm": 3.67, "refractive_index_at_589_nm_by_polarisation": {"along a": 3.53, "along b": 3.72, "along c": 3.77}, "birefringence_at_long_wavelengths": 0.029, "birefringence_at_589_nm": 0.238, "abbe_number": null, "onset_of_direct_absorption_at_1_per_μm_eV": 1.78, "onset_above_band_gap_eV": 0.22, "onset_of_direct_absorption_at_10_per_μm_eV": 2.08, "direct_absorption_at_589_nm_per_μm": 11, "efficiency_of_an_ideal_solar_cell_0.5_μm_thick_by_direct_absorption_percent": 23.8}, "ground_state": {"method": "r²SCAN+rVV10", "program": "dft", "energy_above_hull_meV_per_atom": 0, "magnetic_order": "none"}, "notes_on_the_results": {"notes": ["Every transition is moved up by 0.39 eV, which makes the least direct gap 1.72 eV, as in HSE06. The band gap in HSE06 is 1.56 eV, and without phonons nothing is absorbed between the two.", "The transition across r²SCAN+rVV10's least direct gap, at Γ, is forbidden or nearly so: its Kane energy 2|p|²/m is under 0.01 eV. The first transition at that point whose mean Kane energy is 1 eV or more lies 1.16 eV higher.", "The polarisations' onsets lie close together: their spread, from where one reaches 1 per μm to where all do, is 0.06 eV.", "Up to 9 eV, the mean ε₂, smoothed, has peaks of 8.4 at 2.9 eV, 9.7 at 4.2 eV and 9.5 at 4.8 eV.", "Light of 589 nm lies above the direct gap, so the index there is the real part of a complex one, which we haven't tested and which can change fast with the wavelength. The mean index doesn't rise from 656 nm to 486, where it is 3.54 and 3.38, so it has no Abbe number.", "Sunlight (AM1.5G) offers 26.8 mA/cm² above the band gap of 1.56 eV, of which a film 500 nm thick on a mirror, with no reflection at its front, absorbs 20.5 by direct transitions. With only the radiative loss of a perfect absorber with that gap, a film's efficiency would be 23.8%."]}, "run_times": {"this_property": ["HSE06 single point with band energies (36 atoms, 4 k-points, bands at 9 k-points): 72 s on 32 vCPUs (AMD EPYC).", "r²SCAN+rVV10 single point with independent-particle optics, 2 runs (36 atoms, 18 k-points): 66 s (1 k-point for the optics, 158 empty bands) and 41 min (300 empty bands) on 16 vCPUs (AMD EPYC).", "Together these used 12 vCPU-hours."]}}